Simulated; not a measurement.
{"formula": "Ca3Pd4Si2", "space_group": "C2/m", "property": "orbital make-up of the electronic states", "method": {"name": "r²SCAN, with Löwdin's projections of the states", "program": "our DFT code", "known_error": "In our tests on 61 crystals, our DFT code and VASP agreed within 0.05 eV on a centre and 1 point on a share nine times in ten, but another choice of orbitals often changes a share by 10 to 60% of itself, and typically moves a centre by 0.1 eV, or by 0.3 for an early metal's d and 0.7 for a metal's p."}, "notes": ["Our DFT code projects the states on free atoms' orbitals, made orthogonal by Löwdin's method, and our own script averages over energy, so counts and shares are approximate.", "A shell's centre is the mean energy of the middle 80% of its filled states, over all its element's atoms, and its marks are the means around their 10% and 90% points. Its count includes its share of the bonds, so a formally empty shell has one too.", "Energies are from the Fermi level, and states are counted down to −12 eV, or −17 for Si 3p. A shell may have gaps between its marks, so its centre is a mean and needn't be a level. Weight in a distant band can pull a mark far out, and the centre too.", "Densities of states are of both spins, and are converged to about 5%, except beside narrow peaks and in dips. Those at the Fermi level are averaged over about 0.1 eV, so beside a steep edge they take in its tail.", "The rest of the states lies in shells that aren't named, such as most elements' outer s, or in no orbital, as between the atoms. Most metals' empty p shells aren't projected on, so their neighbours' counts and shares take in part of that weight.", "The empty d shell of Ca is projected on for the shares, and not for the counts.", "The d shell of Ca is wide enough to take in part of the neighbours' states, so its weight at the Fermi level can be too high."], "structure": {"cell": {"a": 10.842, "b": 4.192, "c": 8.8, "beta": 111.92}, "sites": [["Ca", "2a", 0, 0, 0], ["Ca", "4i", 0.3768, 0, 0.3033], ["Pd", "4i", 0.153, 0, 0.433], ["Pd", "4i", 0.2829, 0, 0.9247], ["Si", "4i", 0.3431, 0, 0.6951]], "relaxed_in": "r²SCAN", "starting_structure": "a calculated one from the Alexandria database"}, "values": {"filled_shells": {"Pd 4d": {"electrons_per_atom": 9.5, "centre_eV": -3.42, "lower_mark_eV": -4.9, "upper_mark_eV": -2.1}, "Si 3p": {"electrons_per_atom": 3.2, "centre_eV": -3.13, "lower_mark_eV": -5.3, "upper_mark_eV": -0.5}}, "states_at_the_fermi_level_per_eV_per_atom": 0.45, "mean_states_per_eV_per_atom_in_ranges_from_the_fermi_level": {"−1.5 to 0 eV": 0.41, "−0.3 to 0 eV": 0.42, "0 to 0.3 eV": 0.45, "0 to 1.5 eV": 0.46}, "shares_at_the_fermi_level_percent": {"Si 3p": 35, "Pd 4d": 22, "Ca 3d": 22, "the rest": 22}, "states_at_the_fermi_level_per_eV_per_atom_of_its_element": {"Ca 3d": 0.29, "Pd 4d": 0.22, "Si 3p": 0.7}}, "ground_state": {"method": "r²SCAN", "program": "our DFT code", "energy_above_hull_meV_per_atom": 74, "magnetic_order": "none"}, "notes_on_the_results": {"notes": ["Within 1.5 eV of the Fermi level the density of states, per eV and atom and averaged over about 0.1 eV, is highest (0.52) at +0.60 eV. Within 1.5 eV of the Fermi level it is lowest (0.33) at the upper end of that range."]}, "run_times": {"this_property": ["Our DFT code, r²SCAN single point with density of states, 2 runs (9 atoms, 10×10×10 k-mesh, 18×18×18 k-mesh for the density of states): 2.4 to 3.1 min each on 16 vCPUs (Intel Xeon).", "Of these, the runs added for the analysis of the shells (methods run: r²SCAN) used 39 vCPU-minutes.", "Of these, the runs added for the analysis of the Fermi level (methods run: r²SCAN) used 50 vCPU-minutes.", "A calculation may also rest on runs that weren't added for it."]}}